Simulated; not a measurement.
{"formula": "Sr2GaSi3", "space_group": "Pmm2", "property": "surface energy and work function", "of": {"face": "(1 1 1)", "terminations": ["2 Si, with 2 Sr at 0.48 Å beneath it as cut", "GaSi, with 2 Sr at 0.48 Å beneath it as cut"]}, "method": {"name": "r²SCAN on a slab", "program": "dft", "known_error": "In our r²SCAN tests, work functions were 0.2 eV too low on average and up to 0.7 (37 faces of 16 crystals), and five elements' mean surface energies within 21% of measurement; compounds' are untested."}, "notes": ["The surface stress is rough: in our test on one face of a metal, it went from 0.8 to 1.9 N/m with the mesh and the thickness.", "The cut breaks 18.5 Sr–Si (3.27 to 3.38 Å), 6.2 Sr–Ga (3.35 to 3.39 Å), 2.1 Ga–Si (2.41 Å), 2.1 Si–Si (2.37 Å) and 2.1 Sr–Sr (4.04 Å) bonds per nm², for the two new faces together.", "The slab's two sides differ, so its energy and stress are their means, and any pair of numbers is in the order of the terminations.", "The slab is bare and stoichiometric. A learned potential (PET-OMat) chose its cut and starting positions, from which r²SCAN relaxed it, with its middle held. A reconstruction may have been missed, and no other thickness was tried."], "structure": {"cell": {"a": 4.189, "b": 4.713, "c": 7.067}, "sites": [["Sr", "1a", 0, 0, 0], ["Sr", "1c", 0.5, 0, 0.4885], ["Ga", "1b", 0, 0.5, 0.6628], ["Si", "1b", 0, 0.5, 0.3208], ["Si", "1d", 0.5, 0.5, 0.1636], ["Si", "1d", 0.5, 0.5, 0.8304]], "relaxed_in": "r²SCAN", "starting_structure": "a calculated one from the Alexandria database", "slab": {"atoms": 30, "thickness_A": 14.3, "surface_cell": {"a": 6.31, "b": 8.22, "gamma": 70.2}}}, "values": {"mean_surface_energy_J_per_m2": 0.55, "work_function_eV": [3.52, 3.46], "mean_tensile_surface_stress_averaged_over_directions_N_per_m": 1.0, "outer_atoms_move_out_from_slab_middle_A": [{"Si": -0.04}, {"Ga": 0.04, "Si": -0.08}]}, "ground_state": {"method": "r²SCAN", "program": "dft", "energy_above_hull_meV_per_atom": 26, "magnetic_order": "none"}, "run_times": {"this_property": ["The learned potential PET-OMat, first guess at the structure, which DFT may not use (6 atoms): 13 s on 4 vCPUs (AMD EPYC).", "The learned potential PET-OMat, screening and relaxations of candidate slabs, 3 runs (at most 112 atoms): from 40 s (1 face) to 3.5 min (13 faces) on 16 vCPUs, summing to 5.0 min.", "r²SCAN relaxation in a fixed cell, 4 runs (cell with vacuum): from 24 s (12 atoms, 72 k-points, 5 steps) to 2.5 min (30 atoms, 30 k-points, 6 steps) on 16 vCPUs (Intel Xeon), summing to 5.0 min.", "r²SCAN single point, 8 runs: from 14 s (6 atoms, 1,536 k-points) to 94 s (30 atoms, 63 k-points, cell with vacuum) on 16 vCPUs (Intel Xeon), summing to 5.7 min.", "Together these used 4.2 vCPU-hours.", "These runs were for 4 cuts of its faces together."]}}